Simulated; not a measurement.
{"property": "migration barrier, by several methods", "host": "ZnSe", "host_structure": "zinc-blende", "defect": "interstitial Pt", "charge": 0, "unpaired_electrons": 0, "definition": "The highest point of the lowest path that was found on which the guest can travel without end in at least one direction, counted from the defect's lowest form (a form is a relaxed local minimum), at a fixed charge and spin. As for diffusion in equilibrium, the path needn't pass through that form, though a guest that starts there has to get out of it first. The guest may take a host atom's site while that atom stays beside it (within 3.3 Å for the lowest form, unless the path has a lower one, and about 4.7 Å on the way, or 0.3 Å more in the larger cell). It leaves out the energy to form the defect, and any trapping at others. That path is r²SCAN's, for travel in all three dimensions. A rough first look in r²SCAN tried the charges +2, +1 and 0. This one was taken as the lowest of those over part of the gap. It needn't be the stable one at a given Fermi level.", "in_every_method": "The structures are r²SCAN's, in fixed supercells on the host's r²SCAN lattice, and the other methods' values are at those. A method shares the doubts of those that it builds on. There is no zero-point, thermal or spin–orbit term, and the two functionals have no added dispersion term. The values are for supercells with no spin polarisation, and a state with opposite moments on two parts of the defect can be lower.", "check_against_measurements": "Only the two functionals were set against measurements of anything like this defect. The search can miss a lower form or path, which no later method would mend, and a measured barrier can include trapping or be along a harder direction.", "methods": [{"method": "r²SCAN", "program": "dft", "how": "Plane-wave PAW DFT, on the host's r²SCAN lattice, with the supercell fixed and all atoms free. Forms were relaxed from many starts and joined by climbing-image elastic bands, in r²SCAN at 420 eV, in 64 sites with 2×2×2 k-points. The search then went on from its low forms and hops in 128 sites with one mean-value k-point. In all it took 84 relaxations and 61 bands in r²SCAN. r²SCAN's barrier is from single points on the deciding structures, at 520 eV with 2×2×2 k-points. Those runs were made earlier, and aren't among the times below.", "known_error": "It missed 10 loosely measured barriers of interstitials, most in nitrides, by 0.43 eV on average (at worst 1.15 too low).", "barrier_eV": 0.66}, {"method": "HSE06", "program": "dft", "how": "r²SCAN's value, plus the change from r²SCAN to HSE06 in self-consistent single points, in 64 sites at 520 eV with 2×2×2 k-points.", "known_error": "With its own structures it did about as well as r²SCAN on those.", "barrier_eV": 0.63}, {"method": "RPA+ on r²SCAN's orbitals", "program": "dft", "how": "r²SCAN's value, plus the change from r²SCAN to exact exchange with random-phase correlation and a local short-range correction, evaluated once on r²SCAN's orbitals. That is for the whole cell of 64 sites at 500 eV, without the cores' correlation, at the one k-point (½, ½, 0).", "known_error": "It wasn't checked on this sort of defect, and was no nearer than r²SCAN to other guests' measured barriers. Another k-point moved its change by up to 0.24 eV in a test with a small gap, and by 0.03 or less in four others.", "barrier_eV": 0.66, "each_run_with_its_scf": ["33.7 minutes on 32 vCPUs, with 26 GiB", "44.3 minutes on 32 vCPUs, with 26 GiB"]}, {"method": "RPA+ on HSE06's orbitals", "program": "dft", "how": "HSE06's value, plus the change from HSE06 to exact exchange with random-phase correlation and a local short-range correction, evaluated once on HSE06's orbitals. That is for the whole cell of 64 sites at 500 eV, without the cores' correlation, at the one k-point (½, ½, 0).", "known_error": "It wasn't checked on this sort of defect, and was no nearer than r²SCAN to other guests' measured barriers. Other k-points moved its change by up to 0.05 eV in five hops in Si and Ge.", "barrier_eV": 0.68, "each_run_with_its_scf": ["45.4 minutes on 32 vCPUs, with 33 GiB", "127.8 minutes on 32 vCPUs, with 33 GiB"]}, {"method": "CCSD(T) embedded in RPA+", "program": "dft", "how": "The value in RPA+ on HSE06's orbitals, plus the change when coupled cluster with singles, doubles and perturbative triples replaces it for 74 electrons on and around 1 Pt, 2 Zn and 2 Se, in the same cell and at the same k-point. It keeps about 8 to 11 virtual natural orbitals for each occupied one, with an MP2 correction for more. The rest of the crystal stays in RPA+.", "known_error": "It wasn't checked on this sort of defect, and was no nearer than r²SCAN to other guests' measured barriers. A larger region or more virtual orbitals moved it by up to 0.03 eV in five simple closed-shell hops.", "barrier_eV": 0.71, "each_run_with_its_scf_and_rpa": ["108.1 minutes on 60 vCPUs, with 53 GiB", "142.1 minutes on 60 vCPUs, with 53 GiB"]}], "warnings_in_those_runs": {"correlation_precision": "With these settings, the correlated method runs partly below double precision."}, "structures": {"about": "r²SCAN's places in the smaller cell, in Å, of the atoms near the change, at the minimum and then at the saddle, where like atoms are paired by nearness. The saddle needn't lie beside the minimum, so the arrows needn't show a single hop, and an atom's periodic image may be nearer to the guest than the place that is shown. A star marks CCSD(T)'s region.", "unit_cell_ang": [[5.666, 0.0, 0.0], [0.0, 5.666, 0.0], [0.0, 0.0, 5.666]], "supercell_ang": [[0.0, -11.332, 0.0], [-11.332, 0.0, 0.0], [0.0, 0.0, -11.332]], "atoms": ["Pt* 0.00 0.00 0.00 → 0.56 -0.92 -0.57", "Zn* 2.29 0.38 0.38 → 2.10 0.62 0.44", "Se* 0.24 -1.29 2.02 → 0.39 -1.10 1.91", "Se* 0.24 2.02 -1.29 → 0.45 1.86 -1.09", "Zn* -1.04 -2.49 0.27 → -1.09 -2.58 0.37", "Zn -1.04 0.27 -2.49 → -0.96 0.27 -2.43", "Zn 1.82 -2.46 -2.46 → 1.76 -2.45 -2.43", "Se 3.40 -1.12 -1.12 → 3.34 -1.03 -1.09", "Se -2.57 -1.11 -1.11 → -2.52 -1.12 -1.09", "Se 0.41 -3.92 -1.09 → 0.37 -4.00 -1.09"]}, "run_times": ["r²SCAN single point, in the DFT code, 2 runs (65 atoms): 38 to 41 s each on 16 vCPUs (AMD EPYC).", "HSE06 single point, in the DFT code, 2 runs (65 atoms): 195 to 197 s each on 16 vCPUs (AMD EPYC).", "RPA+ single point on r²SCAN's orbitals, in the DFT code, 2 runs (65 atoms): 2,023 to 2,660 s each on 32 vCPUs (AMD EPYC, Intel Xeon).", "RPA+ single point on HSE06's orbitals, in the DFT code, 2 runs (65 atoms): 2,722 to 7,673 s each on 32 vCPUs (Intel Xeon).", "CCSD(T) within RPA+ single point on HSE06's orbitals, in the DFT code, with no result, 2 runs (65 atoms): 4,162 to 5,550 s each on 32 vCPUs (AMD EPYC, Intel Xeon).", "CCSD(T) within RPA+ single point on HSE06's orbitals, in the DFT code, 2 runs (65 atoms): 6,488 to 8,530 s each on 60 vCPUs (Intel Xeon)."]}